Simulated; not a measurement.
{"formula": "Ag3Au2Zn4", "space_group": "C2/m", "property": "optical response and colour of a metal", "method": {"name": "r²SCAN", "program": "dft", "known_error": "In our tests on 21 metals, its reflectance near 633 nm missed the measured one by 4 percentage points in the median, but by 19 to 28 in copper, TiN and AuAl₂, and in an earlier test by 38 in VN."}, "notes": ["The spectrum is that of independent particles, without local fields or spin–orbit coupling. The free electrons' damping isn't calculated, but taken as 0.1 eV. The transitions between bands are smeared by 0.1 eV, and their lifetimes, which would smooth peaks and dips, are left out.", "A reflectance is a flat surface's at normal incidence, and the colour is that of its mirror reflection in daylight. They and ε are means over polarisations. The film is free-standing and has that mean ε, and the sunlight is AM1.5G. The sphere is far smaller than the wavelength, and a value for a range is a mean over photon energy. The dip is the lowest clear local minimum from 390 to 750 nm, and its place is only rough.", "r²SCAN puts the filled d bands of Ag and Au too high, so any transitions from them begin too low, in a true metal by some tenths of an eV.", "The lowest plasmon is taken as the first energy at which ε₁ rises through zero with an ε₂ under 2, or under 5 if that zero is sharp."], "structure": {"cell": {"a": 7.64, "b": 4.473, "c": 8.29, "beta": 88.79}, "sites": [["Ag", "2a", 0, 0, 0], ["Ag", "4i", 0.333, 0, 0.4315], ["Au", "4i", 0.3329, 0, 0.7835], ["Zn", "4i", -0.0004, 0, 0.3338], ["Zn", "4i", 0.3335, 0, 0.1078]], "relaxed_in": "r²SCAN", "starting_structure": "a calculated one from the Alexandria database"}, "values": {"unscreened_plasma_energy_of_free_electrons_eV": 8.67, "least_unscreened_plasma_energy_over_polarisations_eV": 7.95, "polarisation_of_plasmon_and_onset": "in the direction in which the crystal conducts best", "lowest_plasmon_eV": null, "interband_onset_eV": null, "reflectance_percent": {"450 nm": 51, "550 nm": 77, "633 nm": 93, "650 nm": 94}, "permittivity_at_633_nm": {"ε1": -16, "ε2": 2.4}, "dip_in_reflectance": {"wavelength_nm": 480, "reflectance_percent": 49}, "interband_ε2": {"0.5 eV": 78, "0.75 eV": 31, "1 eV": 12, "1.25 eV": 5.9, "1.5 eV": 3.3, "2 eV": 1.4, "3 eV": 9.4, "5 eV": 3.6}, "plasmonic_quality_−ε1/ε2_at_633_nm": 6.8, "colour_CIELAB": {"L*": 90, "a*": 10, "b*": 23, "C*": 25}, "sunlight_absorbed_by_an_opaque_piece_percent": 16, "daylight_through_a_10_nm_film_percent": 56, "width_of_hyperbolic_range_eV": 0.0, "absorption_of_a_small_sphere_in_water_um2_per_um3": {"400 to 700 nm": 25, "700 to 1350 nm": 0.68}, "mean_interband_ε2_from_800_to_2500_nm": 21}, "ground_state": {"method": "r²SCAN", "program": "dft", "energy_above_hull_meV_per_atom": 13, "magnetic_order": "none"}, "notes_on_the_results": {"notes": ["The free electrons' plasma energy is 8.67 eV (9.0 along b, 9.0 nearly perpendicular to the bc plane and 8.0 at 4° from c). The plasmon is given for light polarised in the direction in which the crystal conducts best. That polarisation's ε₁ first rises through zero at 6.86 eV, but with an ε₂ of 2.6 that is too damped to count as a plasmon. With such a loss a zero counts only if its width is under a fifth of its energy, and this one's width is 6.56 eV. That polarisation has no plasmon up to 22 eV.", "Up to 8 eV, the mean ε₂ of the transitions between bands has a local peak of 9.4 at 3.0 eV. For light polarised in the direction in which the crystal conducts best, the ε₂ of the transitions between bands is already over 1 at 0.3 eV, the lowest energy that is looked at, so no onset is given.", "At 633 nm, depending on the polarisation, the reflectance runs from 92 to 94%, a contrast of 2 points.", "Between 0.5 and 5 eV, a small sphere of it in water absorbs with its most prominent peak at 2.36 eV, where its cross-section for each volume is 51 μm² per μm³ and ε is −4.9 + 3.4i for the polarisation that absorbs most. By 5 eV that cross-section has risen further, to 133. The sphere's plasmon needs ε₁ near −3.5 and a small ε₂.", "From 6.61 eV to 6.85 eV, ε₁ is negative for one polarisation and positive for another. But to count as hyperbolic it has to be larger in size than ε₂ in both, and no such range is 0.05 eV wide. Within that stretch it comes nearest at 6.71 eV, where ε is −0.13 + 2.6i along b and 0.12 + 2.7i nearly perpendicular to the ab plane."]}, "run_times": {"this_property": ["r²SCAN single point with independent-particle optics (9 atoms, 432 k-points, 108-point k-mesh for the optics, 118 bands, k·p interpolation between the k-points): 2.0 min on 4 vCPUs (AMD EPYC)."]}}